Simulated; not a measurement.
{"formula": "Sr3IrO6", "space_group": "R-3", "property": "Mössbauer parameters", "of": {"nucleus": "193Ir"}, "method": {"name": "r²SCAN", "program": "dft", "known_error": "These runs use the DFT code's usual PAW data, as the ground state did."}, "notes": ["The hyperfine field rests on the calculated magnetic order, leaves out its orbital and dipolar parts, which can be as large, and isn't given as a value. It has hardly been tested at this nucleus, and may be several times off.", "Spin–orbit coupling is left out, which can move the gradients at and beside Ir. In our tests it moved some heavy elements' by next to nothing, and Bi's in Bi₂Se₃ by over half.", "The gradients are those of the magnetic state, whose order, uneven filling of the orbitals or slight distortion can give a site a gradient or an asymmetry that the structure's symmetry forbids.", "The gradient at Ir depends on how its open d shell is filled, which spin–orbit coupling, left out here, can change. In our tests on four salts of Fe with nearly degenerate d orbitals, the splittings were mostly 1.6 to 3 times too large.", "The remaining notes are on the crystal's structure and ground state.", "With spin–orbit coupling a gap in r²SCAN is usually too narrow, so it needn't be nearer the real one than the gap without.", "The magnetic orders were compared without spin–orbit coupling, which is strong on Ir, and can change which is lowest.", "r²SCAN can choose the wrong magnetic order, or give one to a crystal that really has none."], "caution": "The crystal's structure or ground state is in some doubt; see the notes after the results.", "structure": {"cell": {"a": 9.841, "c": 11.389}, "sites": [["Sr", "18f", 0.0409, 0.27, 0.2039], ["Ir", "3a", 0, 0, 0], ["Ir", "3b", 0, 0, 0.5], ["O", "18f", 0.0261, 0.1724, 0.9014], ["O", "18f", 0.0255, 0.1768, 0.4059]], "relaxed_in": "r²SCAN", "starting_structure": "a calculated one from the Alexandria database"}, "values": {"sites": {"Ir1": {"isomer_shift_mm_per_s": 0.86, "quadrupole_splitting_mm_per_s": 0.22, "Vzz_1e21_V_per_m2": 1.45, "asymmetry": 0, "Vzz_axis": "along c", "contact_hyperfine_field_T": null}, "Ir2": {"isomer_shift_mm_per_s": 0.8, "quadrupole_splitting_mm_per_s": 0.68, "Vzz_1e21_V_per_m2": 4.42, "asymmetry": 0, "Vzz_axis": "along c", "contact_hyperfine_field_T": null}}, "mean_isomer_shift_mm_per_s": 0.83}, "ground_state": {"method": "r²SCAN", "program": "dft", "energy_above_hull_meV_per_atom": 38, "magnetic_order": "ferrimagnetic", "kind_of_order_is_decided_in_this_method": false}, "notes_on_the_results": {"notes": ["The parameters are for atoms at rest. Velocities are for the γ ray of 73 keV. The splitting has the sign of eQVzz, for the ground level's tabulated quadrupole moment Q of +751 mb (Stone, IAEA, INDC(NDS)-0833, 2021). A site's number counts its element's sites in the structure's order.", "At Ir1 the calculation gives a contact hyperfine field of size 91.4 T.", "At Ir2 the calculation gives a contact hyperfine field of size 89.3 T.", "By Löwdin's projections in the DFT code, Ir1's d orbitals hold 6.52 electrons, and dxy + dx²−y² − (dxz + dyz)/2 − dz² is +0.02, with z along the axis of Vzz; Ir2's d orbitals hold 6.50 electrons, and dxy + dx²−y² − (dxz + dyz)/2 − dz² is −0.04, with z along the axis of Vzz. These counts move charge from anions to cations, so they compare only between sites with like neighbours, and to about 0.03 electron. A positive imbalance makes Vzz more positive, but uneven p orbitals, which aren't counted, often outweigh it.", "The isomer shift is against Ir metal, from the density at the nucleus by a straight line that is fitted to the measured shifts of 7 sites. So few sites make the known error itself unsure, and five of them are complex ions, which we calculated in salts of our own choice.", "The remaining notes are on the crystal's structure and ground state.", "The crystal lies 38 meV per atom above another structure of this formula, one built by analogy with a form of Sr₃WO₆, in space group P1.", "Its opposed Ir moments are equal, as in an antiferromagnet, and it counts as ferrimagnetic only because no symmetry relates their sites.", "Without a U, the gap in r²SCAN of a compound with moments on an open d shell can be several times too narrow."]}, "run_times": {"this_property": ["r²SCAN single point with electric field gradients (20 atoms, 128 k-points, spin-polarised): 48 s on 4 vCPUs (Intel Xeon).", "r²SCAN single point (20 atoms, 128 k-points, spin-polarised): 22 s on 16 vCPUs (AMD EPYC).", "Together these used 9.1 vCPU-minutes."]}}